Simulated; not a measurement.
{"formula": "Mg3Ag4Ga", "space_group": "Immm", "property": "optical response and colour of a metal", "method": {"name": "r²SCAN", "program": "dft", "known_error": "In our tests on 21 metals, its reflectance near 633 nm missed the measured one by 4 percentage points in the median, but by 19 to 28 in copper, TiN and AuAl₂, and in an earlier test by 38 in VN."}, "notes": ["The spectrum is that of independent particles, without local fields or spin–orbit coupling. The free electrons' damping isn't calculated, but taken as 0.1 eV. The transitions between bands are smeared by 0.1 eV, and their lifetimes, which would smooth peaks and dips, are left out.", "A reflectance is a flat surface's at normal incidence, and the colour is that of its mirror reflection in daylight. They and ε are means over polarisations. The film is free-standing and has that mean ε, and the sunlight is AM1.5G. The sphere is far smaller than the wavelength, and a value for a range is a mean over photon energy.", "r²SCAN puts the filled d bands of Ag too high, so any transitions from them begin too low, in a true metal by some tenths of an eV.", "The lowest plasmon is taken as the first energy at which ε₁ rises through zero with an ε₂ under 2, or under 5 if that zero is sharp. The strongest peak of energy loss can lie far higher. Over 8 eV ε₁ often grazes zero, so the plasmon can be many eV wide, and another zero could have counted. Its energy hasn't been tested against measurement."], "caution": "The crystal's structure or ground state is in some doubt; see the notes after the results.", "structure": {"cell": {"a": 3.881, "b": 4.267, "c": 17.189}, "sites": [["Mg", "2a", 0, 0, 0], ["Mg", "4j", 0.5, 0, 0.3691], ["Ag", "4i", 0, 0, 0.2464], ["Ag", "4j", 0.5, 0, 0.1224], ["Ga", "2c", 0.5, 0.5, 0]], "relaxed_in": "r²SCAN", "starting_structure": "a calculated one from the Alexandria database"}, "values": {"unscreened_plasma_energy_of_free_electrons_eV": 7.37, "least_unscreened_plasma_energy_over_polarisations_eV": 7.05, "polarisation_of_plasmon_and_onset": "none, as they are those of the mean ε", "lowest_plasmon_eV": 9.33, "interband_onset_eV": null, "reflectance_percent": {"450 nm": 76, "550 nm": 76, "633 nm": 77, "650 nm": 77}, "permittivity_at_633_nm": {"ε1": -20, "ε2": 17}, "interband_ε2": {"0.5 eV": 82, "0.75 eV": 45, "1 eV": 27, "1.25 eV": 27, "1.5 eV": 21, "2 eV": 15, "3 eV": 6.3, "5 eV": 2.6}, "plasmonic_quality_−ε1/ε2_at_633_nm": 1.2, "colour_CIELAB": {"L*": 90, "a*": 0, "b*": 1, "C*": 1}, "sunlight_absorbed_by_an_opaque_piece_percent": 19, "daylight_through_a_10_nm_film_percent": 23, "width_of_hyperbolic_range_eV": 0.0, "absorption_of_a_small_sphere_in_water_um2_per_um3": {"400 to 700 nm": 13, "700 to 1350 nm": 2.6}, "mean_interband_ε2_from_800_to_2500_nm": 36}, "ground_state": {"method": "r²SCAN", "program": "dft", "energy_above_hull_meV_per_atom": 27, "magnetic_order": "none"}, "notes_on_the_results": {"notes": ["The free electrons' plasma energy is 7.37 eV (7.8 along a, 7.1 along b and 7.3 along c). With the transitions between bands, the lowest plasmon lies at 9.33 eV, where the mean ε₁ rises through zero and ε₂, with the free electrons' part, is 1.2.", "The mean ε₂ of the transitions between bands is already over 1 at 0.3 eV, the lowest energy that is looked at, so no onset is given. A clear window, in which it stays under 1 just above the plasmon, is looked for only where the plasmon lies under 5 eV.", "At 633 nm, by axis, ε is −24 + 13i along a, −16 + 19i along b and −21 + 18i along c. Depending on the polarisation, it reflects 83% along a, 72% along b and 77% along c, a contrast of 10 points by the unrounded values.", "The absorption of a small sphere of it in water has no strong, clear peak between 0.5 and 5 eV, but rises to 185 μm² per μm³ by 5 eV. The sphere's plasmon needs ε₁ near −3.5 and a small ε₂.", "The remaining notes are on the crystal's structure and ground state.", "The crystal's relaxation began in space group C2/m with 8 atoms in the primitive cell, and ended within 0.03 Å of the higher symmetry of space group Immm.", "Another structure of this formula, one from Alexandria in space group I4/mmm, lies 22 meV per atom below the crystal."]}, "run_times": {"this_property": ["r²SCAN single point with independent-particle optics (8 atoms, 480 k-points, 240-point k-mesh for the optics, 104 bands, k·p interpolation between the k-points): 98 s on 4 vCPUs (Intel Xeon)."]}}